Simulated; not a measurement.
{"formula": "Sr2NiRh", "space_group": "R3m", "property": "phonon-limited electrical resistivity", "method": {"name": "An attempt at harmonic phonons and their coupling to the electrons by linear response in r²SCAN, without spin–orbit coupling, and then at the Boltzmann equation, whose result our own script scales to the converged plasma energy", "program": "dft", "known_error": "In our tests it gave 0.35 to 1.6 times the measured resistivities of 37 compounds, and typically 0.85 times."}, "notes": ["Spin fluctuations are left out, and if they are strong here they would add to the resistivity.", "The second relaxation and the linear response have no dispersion forces."], "caution": "The crystal's structure or ground state is in some doubt; see the notes after the results.", "values": {"resistivity_300K_microohm_cm": null}, "structure": {"cell": {"a": 4.166, "c": 24.036}, "sites": [["Sr", "3a", 0, 0, 0], ["Sr", "3a", 0, 0, 0.1645], ["Ni", "3a", 0, 0, 0.4154], ["Rh", "3a", 0, 0, 0.7491]], "relaxed_in": "r²SCAN+rVV10", "starting_structure": "a calculated one from the Alexandria database"}, "ground_state": {"method": "r²SCAN+rVV10", "program": "dft", "energy_above_hull_meV_per_atom": 0, "magnetic_order": "antiferromagnetic", "kind_of_order_is_decided_in_this_method": false}, "notes_on_the_results": {"notes": ["No value is given. The ground state has moments, which a run in PBEsol didn't keep, and this calculation is of the crystal without them.", "Its Fermi surface has features that are too fine for the mesh. There were 3 runs, in which the phonons' mesh, the k-points and the Fermi surface's mesh stood for supercells of the following widths. At 13, 38 and 101 Å, the Fermi surface wasn't well resolved, and λ was 0.20. At 13, 38 and 152 Å, the same happened. At 13, 38 and 202 Å, the same happened. No larger mesh was tried, by our limits on a calculation's memory and time. The run's numbers follow all the same. They may be far off.", "The DFT code relaxed the crystal again in r²SCAN, where its volume is 2.4% larger. Linear response gave its harmonic phonons and their coupling to the electrons, on a mesh that stands for a supercell 13 Å wide. The electrons' smearing of 0.4 eV, with which the phonons were calculated, can hide a weak charge-density wave. For the sums over the Fermi surface, the phonons and their coupling were interpolated onto a much denser mesh.", "By the Boltzmann equation, phonons give a perfect crystal 19.8 μΩ cm at 300 K, as the inverse of its mean conductivity. It is 16.4 in the plane of a and b, and 34.2 along c.", "Carriers, in r²SCAN: a plasma energy of 2.74 eV, 1.05 states per eV per atom at the Fermi level, and a root mean square speed of 0.29 × 10⁶ m/s. The plasma energy is a root mean square over directions. It is 2.96 in the plane of a and b, and 2.23 along c. The density of states is averaged over much less than 0.1 eV, and a mean over that range differs from it.", "Scattering: λ = 0.20, and λ_tr = 0.20 with each collision counted by how much it turns the current. Half of λ_tr comes from phonons under 13.8 meV. The lifetime, by Drude's formula, is 33.0 fs.", "In μΩ cm, the resistivity is 1207 λ_tr over the square of the plasma energy in eV, times 0.97 for how fully 300 K excites the phonons, and times 0.64 for the rest: the current favours the states that scatter least, and the bands change within kT of the Fermi level. With only the temperature and the phonons' excitation changed, as in Ziman's formula, it rises by 0.355% per K at 300 K, and falls to 3.45 μΩ cm at 77 K, where that formula errs high. Half of the resistivity at 77 K comes from phonons under 12.3 meV.", "The mean free path, weighted by the current, is 19.5 nm. A square wire 8 nm wide along the best of three directions at right angles would have 42.9 μΩ cm, if its walls scatter every electron diffusely. Wires in other directions may differ: in our two tests on cubic metals, they gave up to 7% more in NiAl, and about twice as much in ReO₃.", "By Drude's formula, the resistivity is scaled from the plasma energy on the Fermi surface's mesh to the converged one. The mean free path isn't scaled, and its change with the mesh isn't given. With an eighth of the points on the mesh for the Fermi surface, the resistivity comes out within 1%, and the wire's differs by 1%. The density of states on the mesh for the Fermi surface is 20% above the converged one, so λ is probably about as much too high. The figure that is given for the states at the Fermi level is the converged one, and not the mesh's. These numbers are from the run at 13, 38 and 202 Å. At q = (0, 0, 1.5) and q = (0.5, 0, 0.5) in the reciprocal axes of the cell that is given, where a distortion would double the primitive cell, the phonons are merely interpolated, so an instability there could be missed.", "The remaining notes are on the crystal's structure and ground state.", "The magnetic order is undecided, since the lowest states are too close to rank with confidence. DFT often gives a metal weak moments that the real one lacks, so this one's may not be real."]}, "run_times": {"this_property": ["r²SCAN single point (4 atoms, 100 k-points): 5 s on 4 vCPUs (Intel Xeon).", "r²SCAN relaxation (4 atoms, 392 k-points, 6 steps): 22 s on 4 vCPUs (Intel Xeon).", "r²SCAN relaxation (4 atoms, 2,048 k-points, 2 steps): 6 s on 16 vCPUs (AMD EPYC).", "r²SCAN DFPT electron–phonon coupling with its ground state, Boltzmann resistivity and Eliashberg equations, 3 runs (4 atoms, 432 k-points, 16-point q-mesh): from 3.6 min (8,192-point fine k- and q-mesh) to 16 min (65,536-point fine k- and q-mesh) on 60 vCPUs (Intel Xeon), summing to 26 min.", "Together these used 26 vCPU-hours."]}}